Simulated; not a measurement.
{"formula": "Nb3Al2C", "space_group": "P4_132", "property": "dilute substitutional solute", "of": {"solute": "Ta"}, "method": {"name": "r²SCAN supercell, relaxed in a fixed cell and corrected for its strain", "program": "dft", "known_error": "In pure non-magnetic metals, plain r²SCAN missed 22 measured heats of solution by 0.13 eV on average and up to 0.5, 32 changes of volume by 0.6 Å³ and up to 3.8, with transition metals' the worst, and 18 bindings with a vacancy by 0.07 eV and up to 0.2, and all three heats at saturation were 0.3 to 0.7 eV too high; no compound was checked."}, "notes": ["One atom of Ta took the place of one of Nb or Al or C in a supercell of 48 atoms that repeats every 10.0 Å, and the atoms were relaxed in the fixed cell. Each of three unlike sites was calculated."], "caution": "Some of these results are doubtful; see the notes after them.", "structure": {"cell": {"a": 7.095}, "sites": [["Nb", "12d", 0.125, 0.2056, 0.4556], ["Al", "8c", 0.0708, 0.0708, 0.0708], ["C", "4a", 0.375, 0.375, 0.375]], "relaxed_in": "r²SCAN", "starting_structure": "a calculated one from the Materials Project"}, "values": {"replaces": "Nb", "heat_of_solution_from_its_element_eV": -0.41, "chemical_potential_of_the_replaced_atom_for_that_heat_from_its_element_eV": -0.46, "heat_of_solution_at_saturation_eV": 0.11, "change_of_volume_Å3_per_solute_atom": -0.5}, "ground_state": {"method": "r²SCAN", "program": "dft", "energy_above_hull_meV_per_atom": 0, "magnetic_order": "none"}, "notes_on_the_results": {"notes": ["Its heat of solution on Nb is −0.41 eV, counted from bcc Ta (space group Im-3m), so dissolving it gives off heat. That is for the growth of the host that favours the solute most, with a chemical potential, counted from the element at 0 K, of −0.46 eV for Nb, in equilibrium with solid NbAl₃ from the Materials Project and solid Nb₂AlC from the Materials Project. The heat would be 0.88 eV on Al and 5.88 eV on C, in the growth that favours each. So those differences needn't be site preferences. The Ta prefers the site of Nb to that of Al by 1.50 eV where the host is grown poorest in Nb, the site of Nb to that of Al by 1.02 eV where it is poorest in Al, and the site of Nb to that of Al by 1.21 eV where it is poorest in C. At saturation the heat on Nb is 0.11 eV, with chemical potentials, counted from the elements at 0 K, of −0.31 eV for Ta and −0.24 eV for Nb, in equilibrium with solid NbAl₃ from the Materials Project, solid Nb₂Al from the Materials Project and solid Ta₂C from the Materials Project. The higher the heat at saturation, the less dissolves.", "With the Ta on Nb, relaxing moves the nearest atoms: 2 C by 0.01 Å inwards. The Ta stays on the site, and as nearest neighbours has 2 C at 2.20 Å. By the cell's stress and the host's bulk modulus, each atom of Ta would shrink the crystal by 0.5 Å³, or 3% of a mean atom's volume. The Ta has next to no moment.", "On Al the Ta would change the volume by +5.2 Å³, and has 3 Al at 2.66 Å and 9 Nb at 2.88 to 3.01 Å. On C it would change the volume by +23.0 Å³, ends 0.64 Å off the site, and has 6 Nb at 2.37 to 2.80 Å.", "No site between the atoms was calculated. Each cell was relaxed again after the Ta had been pushed 0.3 Å off its place, so that no symmetry could hold it. That lowered the cell's energy by 0.24 eV for the lone Ta on C, and the results above are for that form. A lower form may still have been missed. Zero-point motion and the entropy of vibrations are left out."]}, "run_times": {"this_property": ["Choice of a supercell: 2 s on 16 vCPUs (Intel Xeon).", "r²SCAN single point, 11 runs: from 13 s (24 atoms, 432 k-points) to 3.1 min (48 atoms, 6×6×6 k-mesh) on 16 vCPUs (AMD EPYC), summing to 9.8 min.", "r²SCAN relaxation in a fixed cell, 10 runs (48 atoms, 3×3×3 k-mesh): from 11 s (4 steps) to 67 s (9 steps) on 16 vCPUs (AMD EPYC), summing to 5.5 min.", "Together these used 4.1 vCPU-hours.", "Its runs, timed or not, include those on the perfect crystal, but not any shared ones behind its elements' energies and its competing phases."]}}